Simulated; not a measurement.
{"formula": "MgNiAl", "space_group": "Pnma", "property": "relaxed structure and formation energy", "method": {"name": "r²SCAN", "program": "dft", "known_error": "On alloys and other crystals with few anions or none in our tests, it missed measured formation enthalpies by 0.05 eV per atom and volumes by 1.5% on average. Its competing phases and elements may have used any of our builds. Put on one zero, their energies agreed within 0.13 meV per atom in nine of ten, but about one magnetic run in fifty ended in another state."}, "notes": ["The hull is built from a list of measured and predicted phases of these elements, in the same method. Most of those were relaxed by a learned potential and then loosely by DFT, which in a few left the potential's cell as it was.", "In our tests the cohesive energies of 22 transition metals missed by 0.4 eV per atom on average, and a compound carries its elements' errors in proportion.", "The states at the Fermi level are averaged over about 0.1 eV.", "The formation energy is relative to hcp Mg, ferromagnetic fcc Ni and fcc Al.", "Our list of phases has no other structure of this formula, so none was compared."], "structure": {"cell": {"a": 6.136, "b": 3.887, "c": 7.558}, "sites": [["Mg", "4c", 0.0304, 0.25, 0.1729], ["Ni", "4c", 0.2709, 0.25, 0.8623], ["Al", "4c", 0.1473, 0.25, 0.5519]], "relaxed_in": "r²SCAN", "before_relaxation": {"source": "a guess, made by putting other elements into a known structure and scaling its cell", "space_group": "Pnma", "cell": {"a": 6.716, "b": 4.02, "c": 7.275}, "sites": [["Mg", "4c", 0.0204, 0.25, 0.1766], ["Ni", "4c", 0.2893, 0.25, 0.8836], ["Al", "4c", 0.1446, 0.25, 0.5654]]}}, "values": {"formation_energy_eV_per_atom": -0.315, "energy_above_hull_meV_per_atom": 135, "cohesive_energy_eV_per_atom": 3.63, "band_gap_eV": 0.0, "states_at_fermi_level_per_eV_per_atom": 0.42, "unenhanced_sommerfeld_coefficient_mJ_per_K2_per_mol_of_atoms": 0.98, "density_g_per_cm3": 4.05, "volume_Å3_per_atom": 15.02, "magnetic_order": "none", "dimensions_of_bonding": 3, "is_polar": false, "nearest_neighbours_Å": {"Ni–Al": 2.4, "Mg–Ni": 2.7}, "neighbours": {"Mg": "5 Ni (4 at 2.70 and 1 at 2.77 Å), 6 Al at 2.90 to 3.05 Å and 4 Mg at 3.28 Å", "Ni": "4 Al (1 at 2.40 and 3 at 2.47 Å) and 5 Mg (4 at 2.70 and 1 at 2.77 Å)", "Al": "4 Ni (1 at 2.40 and 3 at 2.47 Å), 2 Al at 2.77 Å and 6 Mg at 2.90 to 3.05 Å [distorted cuboctahedron]"}, "shortest_distances_of_other_pairs_Å": {"Ni–Ni": 3.51}, "lowest_mixture_of_other_formulas": [{"formula": "NiAl", "space_group": "Pm-3m", "share_of_atoms": 0.667, "formation_energy_eV_per_atom": -0.676, "structure_is_from": "the Materials Project"}, {"formula": "Mg", "share_of_atoms": 0.333}], "energy_above_that_mixture_meV_per_atom": 135}, "notes_on_the_results": {"notes": ["DFT reaches this structure both by itself and after a learned potential has taken the relaxation's first steps. No distortion of lower symmetry was looked for, except any that an order of spins or orbitals brings, so the crystal may be unstable against one.", "No lower state came from starting with parallel spins."]}, "run_times": {"relaxation_and_ground_state": ["The learned potential PET-OMat, first guess at the structure, which DFT may not use (12 atoms): 12 s on 4 vCPUs (AMD EPYC).", "r²SCAN single point, 6 runs (12 atoms): from 8 s (200 k-points, light settings) to 17 s (480 k-points) on 4 vCPUs (AMD EPYC), summing to 77 s.", "r²SCAN relaxation (12 atoms, 224 k-points, 6 steps): 11 s on 16 vCPUs (AMD EPYC).", "r²SCAN relaxation, 2 runs (12 atoms, 90 k-points): 9 s (2 steps) and 13 s (6 steps) on 4 vCPUs (AMD EPYC).", "r²SCAN single point with band energies (12 atoms, 240 k-points, bands at 212 k-points): 10 s on 16 vCPUs (AMD EPYC).", "Together these used 13 vCPU-minutes."]}}